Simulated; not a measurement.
{"material": "I4/mcm V₅Si₃(100) on Pa-3 PdSb₂(100)", "family": "joints between two conductors", "design": {"substrate": "PdSb2", "film": "V5Si3", "fit": 1}, "method": "One abrupt interface between two stoichiometric slabs in vacuum, at 0 K, with the film strained to the substrate. Indices are on the axes of each space group's standard setting. Each crystal was relaxed beforehand in r²SCAN+rVV10 in VASP. The learned potential PET-MAD ranked its faces and endings, and with D3 chose the arrangement, and but for magnetic metals and some other magnets set the film's thinning and inner displacements and each slab's far face, which DFT holds as they are. r²SCAN+rVV10 in our DFT code (PAW, 480 eV, dipole correction) relaxed up to 6 Å on each side of the interface, and the same atoms of each slab alone, for up to three pairs of endings. The values are those of the pair with the highest work of separation less the cost of its two cuts, which is the potential's less what the bare slabs gain in DFT.", "check_against_measurements": {"summary": "The works were compared with published values for 30 pairs. The 6 pairs of solid elements, whose values rest on estimated surface energies, were 0.27 J/m² off (root mean square), but the 24 of a metal on a carbide, nitride or boride, mostly measured as liquid drops and then raised by 28% (the median by which the solid metals' calculated surface energies exceed their liquids' measured surface tensions), were 1.3 J/m² too high on average, and their differences hardly beat predicting none (1.15 against 1.26 J/m²). The work functions of 41 faces, nearly all of elements, were 0.31 eV off, and 0.11 eV too low on average. Works between other compounds, and the distance, are unchecked. About a fifth of the library was added after this comparison: most of its magnets, ordered alloys and semimetals, every crystal of over 24 atoms, and those with Pr, Nd or a noble gas.", "properties": {"work of separation": {"bar": "missed, with an error in a change of 1.18 J/m², against a bar of 0.45 and 1.44 for predicting no change", "least_change_taken_as_resolved": "1.45 J/m²"}, "contact potential": {"bar": "missed, with an error in a change of 0.41 eV, against a bar of 0.30 and 0.82 for predicting no change", "least_change_taken_as_resolved": "0.45 eV"}}}, "warnings": ["Nothing tests how far the two crystals would react in time, or whether this interface could be grown. Other faces, endings or oxygen contents can give very different values."], "caution": "Some of these results are doubtful; see the notes after them.", "substrate": {"formula": "PdSb2", "space_group": "Pa-3", "lattice_lengths_A": [6.495, 6.495, 6.495], "face": "(100)", "cells_in_the_ending": 1, "outer_planes_before_relaxing": "Sb₂, Pd₂ at 0.8 Å, Sb₂ at 1.6 Å", "on_the_relaxed_bare_face": "each element's outermost atom lies at a depth of 0.0 Å for Sb and 0.9 Å for Pd", "bare_work_function_eV": 4.63}, "film": {"formula": "V5Si3", "space_group": "I4/mcm", "lattice_lengths_A": [9.34, 9.34, 4.69], "face": "(100)", "cells_in_the_ending": 1, "outer_planes_before_relaxing": "V₂, V₂ at 0.5 Å, Si₂ at 1.0 Å, V₂ at 1.9 Å", "on_the_relaxed_bare_face": "each element's outermost atom lies at a depth of 0.0 Å for V and 0.7 Å for Si", "note": "The lattice lengths are the unstrained crystal's, and the bare levels the strained film's.", "bare_work_function_eV": 3.8}, "fit": "2 cells of V₅Si₃(100) on 2 of PdSb₂(100), with [001] along [011], in 84.4 Å² and 144 atoms; the film is strained by −1.7% and −2.1% in the plane and +1.1% along its normal", "values": {"work_of_separation_J_per_m2": 2.91, "shortest_distance_across_A": 2.54, "contact_potential_eV": -0.83}, "standard_errors": {}, "definitions": {"work_of_separation_J_per_m2": "The energy to part the interface into two relaxed slabs, with the film still strained.", "shortest_distance_across_A": "The shortest distance between an atom of the substrate and one of the film.", "contact_potential_eV": "The film's work function less the substrate's, on the bare faces that join."}, "search": ["the learned potential PET-MAD, with D3's dispersion, relaxed 30 placings of 3 pairs of endings, and has a work of separation of 3.41 J/m² for this one", "PdSb₂ ends, before relaxing and in one cell of its face, in Sb₂, Pd₂ at 0.8 Å, Sb₂ at 1.6 Å", "V₅Si₃ ends, before relaxing and in one cell of its face, in V₂, V₂ at 0.5 Å, Si₂ at 1.0 Å, V₂ at 1.9 Å"], "other_endings": ["in the same DFT with V₅Si₃ ending in V₂, Si₂ at 1.0 Å, V₂ at 1.9 Å, V₂Si₂ at 2.6 Å, which ranks 0.71 J/m² behind: contact potential −1.04 eV and work of separation 2.06 J/m², with a bare work function of 3.59 eV for V₅Si₃ and Si–Pd nearest across (its joined cell's furthest atom, of Sb, moved 1.57 Å; less sure, for a rearranged joined cell)", "in the same DFT with V₅Si₃ ending in Si₂, V₂ at 0.9 Å, V₂Si₂ at 1.6 Å, V₂ at 2.2 Å, which ranks 0.95 J/m² behind: contact potential +0.32 eV and work of separation 1.98 J/m², with a bare work function of 4.95 eV for V₅Si₃ and Si–Pd nearest across (its joined cell's furthest atom, of Si, moved 0.52 Å)"], "bonding": "shortest distance across 2.54 Å (V–Pd, the film's atom first); contacts within 1.17 times their covalent radii and 0.7 Å of both atoms' shortest: V–Pd 21.3 per nm² at 2.54–3.15 Å, V–Sb 23.7 per nm² at 2.59–3.25 Å, Si–Pd 2.4 per nm² at 2.62–2.67 Å, Si–Sb 1.2 per nm² at 2.70 Å", "structure": {"cell_A": [[6.495, 6.495, 0.0], [-6.495, 6.495, 0.0], [0.0, 0.0, 40.32]], "symbols": "Sb Sb Pd Pd Sb Sb Sb Sb Pd Pd Sb Sb Sb Sb Pd Pd Sb Sb Sb Sb Pd Pd Sb Sb Sb Sb Pd Pd Sb Sb Sb Sb Pd Pd Sb Sb Sb Sb Pd Pd Sb Sb Sb Sb Pd Pd Sb Sb Si Si V V V V Si Si V V Si Si V V V V Si Si V V V V Si Si V V Si Si V V V V Si Si V V V V Si Si V V Si Si V V V V Si Si V V V V Si Si V V Si Si V V V V Si Si V V V V Si Si V V Si Si V V V V Si Si V V V V Si Si V V Si Si V V V V", "substrate_atoms": 48, "positions_from_the_learned_potential_A": [[4.18, 4.78, 7.31], [-0.94, 8.03, 7.31], [-0.05, 3.81, 8.28], [-3.21, 7.06, 8.28], [2.4, 2.99, 8.68], [0.84, 6.24, 8.68], [4.14, 5.63, 10.38], [-0.89, 8.88, 10.39], [-6.47, 6.51, 11.23], [3.22, 3.26, 11.23], [-4.07, 7.32, 12.02], [0.82, 4.07, 12.02], [-2.43, 10.54, 13.64], [-0.95, 7.43, 13.59], [-0.08, 3.16, 14.38], [-3.25, 6.5, 14.58], [2.39, 2.43, 15.33], [0.89, 5.6, 14.75], [4.12, 5.77, 16.83], [-1.2, 8.82, 16.78], [-0.07, 0.25, 17.96], [3.07, 3.49, 17.89], [-4.02, 7.44, 18.63], [0.67, 4.66, 17.44], [-2.31, 4.78, 7.31], [-0.94, 1.54, 7.31], [-0.05, 10.31, 8.28], [3.29, 7.06, 8.28], [2.4, 9.48, 8.68], [-5.66, 6.24, 8.68], [-2.36, 5.63, 10.38], [-0.89, 2.38, 10.39], [0.02, 6.51, 11.23], [3.22, 9.76, 11.23], [2.43, 7.32, 12.02], [0.82, 10.56, 12.02], [-2.48, 4.1, 13.66], [5.75, 7.23, 13.67], [-0.01, 9.78, 14.5], [3.3, 6.51, 14.39], [2.36, 8.89, 15.22], [-5.67, 5.68, 15.48], [-2.28, 5.65, 17.14], [-1.13, 2.54, 17.03], [-0.29, 6.97, 18.57], [-3.32, 3.7, 18.61], [2.23, 7.73, 18.07], [-0.31, 10.69, 18.71], [-2.41, 2.71, 33.01], [4.84, 5.2, 33.01], [-6.0, 6.3, 32.26], [1.95, 8.1, 32.26], [2.84, 5.57, 31.56], [4.47, 7.2, 31.56], [-0.41, 8.82, 31.74], [1.22, 10.44, 31.73], [-3.05, 3.35, 30.75], [-1.01, 11.04, 30.75], [-0.15, 0.44, 29.98], [2.58, 7.46, 29.98], [-4.93, 5.23, 29.52], [0.87, 9.16, 29.52], [4.15, 5.89, 28.94], [-1.71, 2.01, 28.94], [-0.66, 10.7, 28.39], [-3.4, 3.69, 28.39], [2.19, 7.85, 27.55], [-6.25, 6.54, 27.55], [1.22, 10.44, 26.85], [-0.41, 8.82, 26.85], [4.46, 7.19, 26.85], [2.84, 5.57, 26.85], [-1.38, 11.41, 26.14], [-2.69, 2.98, 26.14], [1.48, 8.55, 25.27], [-5.55, 5.84, 25.27], [3.17, 6.86, 24.75], [-0.73, 1.03, 24.74], [-3.97, 4.27, 24.27], [-0.08, 10.11, 24.27], [-2.3, 2.6, 23.7], [4.75, 5.28, 23.71], [-5.94, 6.24, 22.85], [1.87, 8.17, 22.9], [2.85, 5.53, 22.19], [4.51, 7.18, 22.18], [-0.41, 8.82, 22.18], [1.22, 10.45, 22.19], [-3.03, 3.33, 21.39], [-1.06, 11.06, 21.37], [-0.15, 0.41, 20.54], [2.64, 7.43, 20.72], [-4.88, 5.24, 20.19], [0.98, 9.05, 20.22], [4.11, 5.86, 19.59], [-1.75, 2.02, 19.7], [0.84, 5.96, 33.01], [1.59, 1.95, 33.01], [-2.76, 9.55, 32.26], [-1.3, 4.85, 32.26], [-0.41, 2.32, 31.56], [1.22, 3.95, 31.56], [-3.65, 5.57, 31.74], [-2.03, 7.2, 31.73], [0.19, 6.6, 30.75], [-4.25, 7.79, 30.75], [3.1, 3.68, 29.98], [-0.67, 4.21, 29.98], [-1.69, 8.48, 29.52], [-2.38, 5.92, 29.52], [0.9, 2.64, 28.94], [1.53, 5.26, 28.94], [-3.91, 7.45, 28.39], [-0.15, 6.94, 28.39], [-1.06, 4.6, 27.55], [-3.0, 9.79, 27.55], [-2.03, 7.2, 26.85], [-3.66, 5.57, 26.85], [1.22, 3.95, 26.85], [-0.41, 2.32, 26.85], [-4.63, 8.17, 26.14], [0.56, 6.22, 26.14], [-1.77, 5.3, 25.27], [-2.3, 9.09, 25.27], [-0.08, 3.62, 24.74], [2.51, 4.27, 24.74], [-0.74, 7.52, 24.25], [-3.33, 6.88, 24.27], [0.94, 5.85, 23.69], [1.48, 2.05, 23.69], [-2.71, 9.49, 22.85], [-1.37, 4.93, 22.87], [-0.41, 2.32, 22.12], [1.19, 3.95, 22.14], [-3.65, 5.58, 22.19], [-2.05, 7.22, 22.14], [0.2, 6.58, 21.37], [-4.32, 7.84, 21.37], [3.07, 3.67, 20.54], [-0.72, 4.24, 20.57], [-1.7, 8.55, 20.12], [-2.38, 5.91, 20.1], [0.77, 2.69, 19.58], [1.52, 5.33, 19.8]], "relaxed_positions_A": [[4.18, 4.78, 7.31], [-0.94, 8.03, 7.31], [-0.05, 3.81, 8.28], [-3.21, 7.06, 8.28], [2.4, 2.99, 8.68], [0.84, 6.24, 8.68], [4.14, 5.63, 10.38], [-0.89, 8.88, 10.39], [-6.47, 6.51, 11.23], [3.22, 3.26, 11.23], [-4.07, 7.32, 12.02], [0.82, 4.07, 12.02], [-2.46, 10.5, 13.64], [-0.9, 7.35, 13.63], [-0.09, 3.14, 14.35], [-3.25, 6.47, 14.54], [2.36, 2.38, 15.31], [0.92, 5.53, 14.79], [4.11, 5.8, 16.81], [-1.18, 8.83, 16.78], [-0.08, 0.25, 18.0], [3.09, 3.51, 17.92], [-4.01, 7.45, 18.64], [0.7, 4.63, 17.45], [-2.31, 4.78, 7.31], [-0.94, 1.54, 7.31], [-0.05, 10.31, 8.28], [3.29, 7.06, 8.28], [2.4, 9.48, 8.68], [-5.66, 6.24, 8.68], [-2.36, 5.63, 10.38], [-0.89, 2.38, 10.39], [0.02, 6.51, 11.23], [3.22, 9.76, 11.23], [2.43, 7.32, 12.02], [0.82, 10.56, 12.02], [-2.51, 4.05, 13.67], [5.77, 7.19, 13.66], [-0.04, 9.74, 14.46], [3.3, 6.49, 14.36], [2.33, 8.86, 15.24], [-5.67, 5.63, 15.46], [-2.31, 5.66, 17.13], [-1.12, 2.52, 17.0], [-0.27, 6.94, 18.53], [-3.33, 3.69, 18.6], [2.29, 7.68, 18.13], [-0.3, 10.7, 18.71], [-2.41, 2.7, 33.08], [4.85, 5.19, 33.07], [-6.0, 6.29, 32.33], [1.95, 8.09, 32.33], [2.84, 5.56, 31.62], [4.47, 7.19, 31.62], [-0.4, 8.81, 31.8], [1.22, 10.44, 31.8], [-3.05, 3.34, 30.81], [-1.0, 11.03, 30.82], [-0.14, 0.43, 30.04], [2.58, 7.45, 30.04], [-4.93, 5.22, 29.58], [0.88, 9.16, 29.58], [4.15, 5.88, 29.0], [-1.71, 2.0, 29.0], [-0.66, 10.69, 28.46], [-3.4, 3.68, 28.45], [2.19, 7.84, 27.62], [-6.25, 6.54, 27.62], [1.22, 10.44, 26.91], [-0.4, 8.81, 26.91], [4.47, 7.19, 26.91], [2.84, 5.56, 26.91], [-1.38, 11.41, 26.21], [-2.68, 2.97, 26.21], [1.49, 8.54, 25.34], [-5.54, 5.83, 25.34], [3.18, 6.85, 24.81], [-0.73, 1.02, 24.8], [-3.99, 4.27, 24.3], [-0.07, 10.1, 24.31], [-2.3, 2.6, 23.76], [4.76, 5.27, 23.77], [-5.92, 6.22, 22.9], [1.86, 8.18, 22.96], [2.86, 5.51, 22.26], [4.51, 7.17, 22.26], [-0.41, 8.82, 22.2], [1.22, 10.44, 22.2], [-3.01, 3.31, 21.43], [-1.05, 11.06, 21.4], [-0.16, 0.41, 20.61], [2.64, 7.41, 20.79], [-4.86, 5.26, 20.18], [0.98, 9.03, 20.22], [4.11, 5.85, 19.63], [-1.79, 2.01, 19.71], [0.84, 5.95, 33.08], [1.6, 1.94, 33.07], [-2.75, 9.54, 32.33], [-1.3, 4.84, 32.33], [-0.4, 2.32, 31.62], [1.22, 3.95, 31.62], [-3.65, 5.56, 31.8], [-2.02, 7.19, 31.8], [0.2, 6.59, 30.81], [-4.25, 7.78, 30.82], [3.11, 3.68, 30.04], [-0.67, 4.2, 30.04], [-1.68, 8.47, 29.58], [-2.37, 5.91, 29.58], [0.9, 2.63, 29.0], [1.54, 5.25, 29.0], [-3.91, 7.44, 28.46], [-0.15, 6.93, 28.45], [-1.06, 4.59, 27.62], [-3.0, 9.78, 27.62], [-2.03, 7.19, 26.91], [-3.65, 5.57, 26.91], [1.22, 3.94, 26.91], [-0.4, 2.32, 26.91], [-4.62, 8.16, 26.21], [0.57, 6.22, 26.21], [-1.76, 5.29, 25.34], [-2.3, 9.08, 25.34], [-0.08, 3.61, 24.81], [2.51, 4.27, 24.8], [-0.75, 7.52, 24.28], [-3.31, 6.86, 24.3], [0.94, 5.84, 23.75], [1.49, 2.05, 23.75], [-2.69, 9.46, 22.9], [-1.38, 4.93, 22.92], [-0.41, 2.32, 22.2], [1.2, 3.94, 22.2], [-3.64, 5.57, 22.22], [-2.04, 7.21, 22.16], [0.22, 6.57, 21.41], [-4.32, 7.83, 21.41], [3.07, 3.66, 20.59], [-0.72, 4.23, 20.61], [-1.67, 8.55, 20.11], [-2.39, 5.91, 20.1], [0.78, 2.67, 19.64], [1.49, 5.34, 19.83]], "largest_force_eV_per_A": 0.028}, "notes_on_the_results": {"warnings": ["The joined cell has rearranged, moving an atom of Sb in PdSb₂ by 1.2 Å, and another search could end elsewhere."]}, "run_times": ["structure search with the learned potential PET-MAD and D3 (144 atoms): 317 s on 16 vCPUs (AMD EPYC).", "r²SCAN+rVV10 relaxation of a slab in our DFT code, 7 runs (48 to 144 atoms): 83 to 379 s each on 16 vCPUs (AMD EPYC, Intel Xeon).", "r²SCAN+rVV10 single point of a slab in our DFT code, 7 runs (48 to 144 atoms): 54 to 402 s each on 16 vCPUs (AMD EPYC, Intel Xeon)."]}